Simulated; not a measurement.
{"formula": "FeGe(OH)6", "space_group": "P-1", "property": "the elastic constants, and the bulk, shear and Young's moduli", "method": {"name": "small strains, starting from the crystal as relaxed in r²SCAN+U (U = 2.5 eV on Fe)", "program": "our DFT code", "run_in": "r²SCAN+U", "as_run": ["Our DFT code strained the relaxed crystal, in r²SCAN+U."], "by_quantity": ["elastic constant C₁₁, elastic constant C₁₂, elastic constant C₁₃, elastic constant C₃₃, elastic constant C₄₄, elastic constant C₆₆: r²SCAN+U; in the model cell's axes, which needn't be the real crystal's"], "in_general": "The cell is strained slightly along each independent direction, its atoms are relaxed, and the elastic constants are read from the stresses, in the ground state's own method and magnetic order. The moduli are Hill's means for a dense polycrystal at 0 K. They say how a perfect crystal gives at first, and nothing of when it yields or breaks. Our DFT code, VASP or ABINIT gives the forces and stresses, and our own scripts fit the constants to them. Outside our DFT code they also relax the atoms, and they correct VASP's stress for its cutoff.", "caveats": ["The real crystal is in P4₂/n, with its H disordered. This is an ordered model of it."]}, "notes": ["Our DFT code strained the relaxed crystal, in r²SCAN+U."], "structure": {"cell": {"a": 7.449, "b": 7.538, "c": 7.556, "alpha": 90.18, "beta": 90.32, "gamma": 90.11}, "sites": [["Fe", "1a", 0, 0, 0], ["Fe", "1e", 0.5, 0.5, 0], ["Fe", "1f", 0.5, 0, 0.5], ["Fe", "1g", 0, 0.5, 0.5], ["Ge", "1b", 0, 0, 0.5], ["Ge", "1c", 0, 0.5, 0], ["Ge", "1d", 0.5, 0, 0], ["Ge", "1h", 0.5, 0.5, 0.5], ["O", "2i", 0.0572, 0.4267, 0.7686], ["O", "2i", 0.0718, 0.0731, 0.7301], ["O", "2i", 0.0831, 0.733, 0.9394], ["O", "2i", 0.0856, 0.7676, 0.5523], ["O", "2i", 0.2322, 0.0642, 0.4194], ["O", "2i", 0.2347, 0.4356, 0.0759], ["O", "2i", 0.2657, 0.081, 0.0593], ["O", "2i", 0.268, 0.4221, 0.4302], ["O", "2i", 0.414, 0.5542, 0.7315], ["O", "2i", 0.4183, 0.9431, 0.7664], ["O", "2i", 0.4303, 0.7697, 0.0712], ["O", "2i", 0.4371, 0.7319, 0.4301], ["H", "2i", 0.0642, 0.2956, 0.7603], ["H", "2i", 0.094, 0.7375, 0.8105], ["H", "2i", 0.1977, 0.0352, 0.7411], ["H", "2i", 0.2097, 0.762, 0.5097], ["H", "2i", 0.2378, 0.0585, 0.2893], ["H", "2i", 0.2392, 0.4399, 0.2067], ["H", "2i", 0.2611, 0.2124, 0.057], ["H", "2i", 0.2631, 0.2919, 0.4377], ["H", "2i", 0.2903, 0.5108, 0.7351], ["H", "2i", 0.3026, 0.7592, 0.0373], ["H", "2i", 0.4066, 0.8138, 0.7613], ["H", "2i", 0.4342, 0.7366, 0.3003]], "relaxed_in": "r²SCAN+U (U = 2.5 eV on Fe)", "starting_structure": "one from the Crystallography Open Database (Ross et al., American Mineralogist, 1988), to which we added H by geometry"}, "values": {"bulk_modulus_in_GPa": 83, "shear_modulus_in_GPa": 52, "Young's_modulus_in_GPa": 129}, "notes_on_the_results": {"notes": ["Elastic constants in GPa (atoms relaxed under strains of about 1%, x along a and y in the plane of a and b): C₁₁ = 164, C₁₂ = 37.3, C₁₃ = 40.2, C₂₂ = 189, C₂₃ = 30.2, C₃₃ = 180, C₄₄ = 38.6, C₅₅ = 46.6, C₆₆ = 42.2, C₁₄ = 0.1, C₁₅ = −1.6, C₁₆ = −4.9, C₂₄ = 8.5, C₂₅ = −0.7, C₂₆ = 3.6, C₃₄ = −7.6, C₃₅ = 1.9, C₃₆ = 2.4, C₄₅ = 0.4, C₄₆ = 0.4, C₅₆ = −0.7.", "A polycrystal, by Hill's mean: bulk modulus 83.1 GPa, shear modulus 51.7 GPa, Young's modulus 129 GPa, Poisson's ratio 0.24."]}, "run_times": {"this_calculation": ["Our DFT code, r²SCAN+U relaxation in a fixed cell for the elastic constants, 13 runs (56 atoms, 48 k-points, spin-polarised): from 2.0 min (1 step) to 14 min (7 steps) on 16 vCPUs, summing to 1.7 h."]}}